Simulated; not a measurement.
{"formula": "Tm4B3C4", "space_group": "P-1", "property": "relaxed structure and formation energy", "method": {"name": "r²SCAN", "program": "our DFT code", "known_error": "On compounds of trivalent lanthanides with 4f in the core in our tests, it missed measured volumes by 1.5% and five formation enthalpies by 0.1 eV per atom on average. Its competing phases and elements may have used one too. Put on one zero, their energies agreed within 0.13 meV per atom in nine of ten, but about one magnetic run in fifty ended in another state."}, "notes": ["A learned potential took the relaxation's first steps, and DFT finished it. No distortion of lower symmetry was looked for, except any that an order of spins or orbitals brings, so the crystal may be unstable against one.", "The hull is built from a list of measured and predicted phases of these elements, in the same method. Most of those were relaxed by a learned potential and then loosely by DFT, which in a few left the potential's cell as it was.", "The states at the Fermi level are averaged over about 0.1 eV.", "A label such as Tm1 counts that element's sites, in the structure's order.", "Our list of phases has no other structure of this formula, so none was compared.", "Tm is calculated as trivalent, with its 4f electrons held in the core, so their moment and levels are left out. Its PAW file is pslibrary's, regenerated with an added f projector that was set by agreement with VASP.", "Holding 4f in the core leaves false steps in formation energy from one lanthanide to the next. The energy above the hull mostly cancels these steps. A frozen 4f shell overstates the lanthanides' contraction. In our r²SCAN tests against measured cells, insulators' volumes were typically 2% too large with Pr or Nd and 1 to 2% too small with Dy to Tm, against 0.5% too large with Y, La or Lu."], "values": {"formation_energy_eV_per_atom": -0.681, "energy_above_hull_meV_per_atom": 0, "band_gap_eV": 0.0, "states_at_fermi_level_per_eV_per_atom": 0.15, "unenhanced_sommerfeld_coefficient_mJ_per_K2_per_mol_of_atoms": 0.36, "density_g_per_cm3": 8.84, "volume_Å3_per_atom": 12.91, "magnetic_order_without_4f_moments": "none", "dimensions_of_bonding": 3, "is_polar": false, "nearest_neighbours_Å": {"B–C": 1.46, "Tm–C": 2.23}, "neighbours": {"Tm1": "5 C (3 at 2.47, 1 at 2.48 and 1 at 2.67 Å), 6 B (2 at 2.77, 2 at 2.78 and 2 at 2.85 Å) and 8 Tm at 3.44 to 3.53 Å", "Tm2": "5 C at 2.23 to 2.50 Å, 3 B (1 at 2.73, 1 at 2.92 and 1 at 3.03 Å) and 9 Tm at 3.35 to 3.53 Å [1 more B at 3.22 Å]", "B1": "2 C at 1.46 Å (180° apart) and 2 Tm at 2.73 Å", "B2": "1 C at 1.50 Å, 2 B at 1.95 and 1.98 Å and 6 Tm (2 at 2.77, 2 at 2.78 and 2 at 2.85 Å)", "C1": "1 B at 1.46 Å and 5 Tm at 2.45 to 2.67 Å", "C2": "1 B at 1.50 Å and 5 Tm (1 at 2.23, 3 at 2.47 and 1 at 2.48 Å)"}, "lowest_mixture_of_other_formulas": [{"formula": "Tm3BC3", "space_group": "Cmcm", "share_of_atoms": 0.636, "formation_energy_eV_per_atom": -0.673, "structure_is_by_analogy": true}, {"formula": "TmB2C", "space_group": "P4_2/mbc", "share_of_atoms": 0.364, "formation_energy_eV_per_atom": -0.663, "structure_is_from": "the Materials Project"}], "energy_above_that_mixture_meV_per_atom": -12}, "structure": {"cell": {"a": 3.437, "b": 3.529, "c": 11.8, "alpha": 92.59, "beta": 96.72, "gamma": 90.1}, "sites": [["Tm", "2i", 0.1903, 0.9778, 0.3496], ["Tm", "2i", 0.3967, 0.5506, 0.8592], ["B", "1a", 0, 0, 0], ["B", "2i", 0.2641, 0.5061, 0.5411], ["C", "2i", 0.0991, 0.9414, 0.1217], ["C", "2i", 0.3169, 0.5253, 0.6688]], "relaxed_in": "r²SCAN", "before_relaxation": {"source": "a calculated one from the Materials Project", "space_group": "P-1", "cell": {"a": 3.436, "b": 3.53, "c": 11.801, "alpha": 92.65, "beta": 96.32, "gamma": 90.12}, "sites": [["Tm", "2i", 0.1931, 0.9764, 0.3497], ["Tm", "2i", 0.3901, 0.5524, 0.8593], ["B", "1a", 0, 0, 0], ["B", "2i", 0.2652, 0.5067, 0.5411], ["C", "2i", 0.108, 0.9382, 0.1208], ["C", "2i", 0.3137, 0.5266, 0.6687]]}}, "notes_on_the_results": {"notes": ["The formation energy is relative to hcp Tm (taken without spin, though weak 5d moments would lower it by about 25 meV per atom), α-rhombohedral B and graphite.", "The relaxed crystal is itself among the listed phases, one from the Materials Project, and the Materials Project or the COD lists a sample in its space group.", "No lower state came from starting with parallel spins."]}, "run_times": {"relaxation_and_ground_state": ["Our DFT code, r²SCAN single point (11 atoms, 72 k-points, spin-polarised): 14 s on 4 vCPUs (AMD EPYC).", "Our DFT code, r²SCAN single point, 4 runs (11 atoms): from 11 s (240 k-points, spin-polarised, light settings) to 13 s (660 k-points) on 16 vCPUs (AMD EPYC), summing to 46 s.", "Our DFT code, r²SCAN relaxation, 2 runs (11 atoms, 6 steps): 23 s (324 k-points) and 32 s (660 k-points) on 16 vCPUs (AMD EPYC).", "Our DFT code, r²SCAN single point with band energies (11 atoms, 360 k-points, bands at 826 k-points): 21 s on 16 vCPUs (AMD EPYC).", "Together these used 33 vCPU-minutes."]}}